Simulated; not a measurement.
{"material": "amorphous SiO₂/largely crystalline HfO₂ with an oxide layer of Ac, at 3.6×10¹⁴ cations/cm²", "family": "thinner and thicker dipole layers between amorphous silica and largely crystalline hafnia", "design": {"dopant": "Ac", "codopant": null, "share": 50, "cations": 4}, "added_cations_1e14_per_cm2": {"Ac": 3.63}, "method": "Learned potentials made this structure. NEP89 quenched the two films, and PET-MAD relaxed them, and then, with every mass set to 25 u, melted the middle of the stack at 5000 K, held it at 3200 K for 4.5 ps, cooled it to 1400 K in 9 ps and then to 100 K, and relaxed it. r²SCAN at 500 eV (PAW, Γ point, dipole correction) then relaxed it for up to 12 steps, towards 0.12 eV/Å. Atoms tagged 0 stayed where the potentials put them, and those tagged 2 moved as one body. The undoped stacks' and crystalline oxides' values were calculated beforehand in the DFT code, with the same PAW files. A threshold shift is the vacuum step of a blank, which is the same stack with a layer of HfO₂, less this stack's. The blank's layer has as many cations as this one. What HSE06 adds to the blank is taken from a blank with eight. No cell was tested for whether bonds still join the silica to the hafnia.", "check_against_measurements": "At this dose the method failed its check. With La, Al and Y, mean shifts from the blank were 0.165 V off, where predicting no shift gives 0.166, though the three came out in the measured order. From the stack with no layer, which wasn't the check's zero, they were 0.05 V off. The measured values were interpolated or scaled from other doses, and the other elements and quantities are unchecked at this one. No measured shift was compared for Ac.", "limits": "There is no silicon channel, gate metal or fixed charge, and the layer was put at the interface by hand. The potentials have no explicit long-range electrostatics. PET-MAD's energies favour large dipoles more than r²SCAN's do, so it probably exaggerates differences between layers. The slab's free faces can set its gap. The melt's height is fixed by an assumed volume for each oxide, which the added thickness mostly repeats.", "note": "This is one small glass. Its step scatters from glass to glass by 0.6 to 1.2 V, depending on the layer, so only the mean of many is a prediction. A state's shares are as the DFT code divides it among the atoms, and another division would give other shares.", "zero_of_the_shifts": "The blank only adds HfO₂ to HfO₂, which should shift nothing, yet its vacuum step lies 0.21 ± 0.05 V from that of the stack with no layer, for an unknown cause. So the zero of these shifts is unsure by about that much, and those from the blank were mostly more negative than the measured ones.", "threshold_shift_of_all_cells_V": {"mean": -0.321, "standard_error": 0.074, "cells": 128, "mean_from_the_stack_with_no_layer": -0.108}, "r2SCAN": {"vacuum_step_hafnia_less_silica_eV": -0.604, "slab_gap_eV": 3.917, "highest_filled_state_shares": {"O": 0.94, "Si": 0.0, "Hf": 0.02, "Ac": 0.04}, "lowest_empty_state_shares": {"O": 0.66, "Si": 0.1, "Hf": 0.12, "Ac": 0.12}, "threshold_shift_V": -0.515, "largest_force_left_eV_per_angstrom": 0.083, "dopants": {"Ac": {"effective_coordination_number": 4.28, "oxygen_bond_angstrom": 2.457, "share_of_its_oxygens_on_Si": 0.24, "share_of_its_oxygens_on_Hf": 0.82}}, "Si_O_Si_bridges": 46, "oxygens_on_one_Si": 4, "O_O_bonds": 0}, "HSE06_on_that_structure": {"vacuum_step_hafnia_less_silica_eV": -0.719, "slab_gap_eV": 4.86}, "structure_from_the_learned_potentials": {"cell_angstrom": [10.5, 10.5, 28.0], "elements": "O O O O Si O O Si O O O Si O O Si O O Si O O O O O O O O O O Si O Si O Si O O Si O Si O O O O Si O Si O O Si O O Si Si Si O O Si O O O O O Si Si O Si Si O Si Si Si O O O O O O O O O O O Hf Hf O Hf Hf O O O O O O O O O O O O O Hf O Hf O Hf O O O Hf O O O O Hf O O O O O Hf O Hf O Hf Hf Hf Hf Hf Hf Hf Hf O O O Hf Hf O O Hf O O O Hf O Hf Ac Ac O O O O O Ac Ac O", "tags": "1011110101001111001100110100100110001000100101010101011100000001010010011121111122212121112221212222221212111222111122121121111121221222222211121111111111", "positions_angstrom": [[1.139, 1.804, 9.884], [8.316, 8.392, 5.339], [4.986, 3.47, 11.534], [1.12, 0.195, 11.953], [1.211, 1.745, 11.502], [8.23, 4.067, 11.838], [6.318, 6.711, 5.16], [4.157, 2.072, 11.595], [1.421, 1.264, 5.414], [6.261, 0.074, 10.316], [6.534, 1.057, 5.839], [5.37, 5.598, 5.852], [3.979, 9.463, 10.06], [4.216, 5.295, 9.657], [8.645, 8.296, 12.924], [10.439, 2.638, 11.964], [9.181, 1.003, 5.48], [1.27, 0.757, 8.711], [7.741, 9.553, 12.293], [8.43, 1.344, 10.958], [0.269, 9.429, 5.615], [5.67, 9.144, 5.647], [8.203, 6.768, 12.503], [3.042, 7.471, 8.769], [2.613, 5.385, 7.455], [6.308, 5.681, 11.177], [7.86, 4.992, 8.017], [8.038, 2.604, 7.197], [4.776, 5.057, 11.182], [3.978, 0.631, 5.615], [2.709, 4.539, 6.071], [8.897, 5.993, 10.113], [2.598, 8.683, 9.724], [3.137, 3.019, 6.368], [5.168, 0.045, 7.912], [8.206, 8.943, 8.239], [1.435, 9.708, 9.228], [0.126, 0.5, 5.998], [1.202, 4.577, 5.479], [2.591, 0.856, 7.784], [2.571, 2.473, 11.985], [9.595, 8.329, 7.661], [6.825, 8.054, 5.922], [1.994, 8.201, 11.16], [2.78, 1.459, 6.283], [4.164, 1.544, 10.027], [8.992, 4.563, 5.677], [7.915, 5.631, 11.38], [10.44, 6.802, 5.686], [4.662, 0.972, 12.617], [10.389, 5.257, 6.159], [1.114, 9.082, 12.217], [3.793, 6.082, 8.296], [8.627, 8.467, 14.512], [9.418, 3.51, 9.635], [7.743, 10.342, 10.85], [3.939, 5.173, 5.183], [8.042, 10.459, 7.674], [7.034, 8.044, 7.551], [0.086, 0.824, 7.61], [4.993, 6.322, 7.253], [9.786, 8.22, 6.045], [7.77, 4.099, 6.667], [8.365, 9.204, 9.835], [9.235, 4.966, 8.886], [4.88, 0.189, 9.498], [6.305, 4.276, 6.008], [5.329, 0.082, 6.29], [9.073, 2.862, 11.088], [7.97, 1.132, 6.562], [10.423, 5.112, 7.794], [0.356, 6.953, 15.086], [4.817, 7.084, 19.188], [10.01, 3.627, 19.264], [5.88, 7.107, 22.785], [10.435, 7.155, 19.104], [4.677, 3.677, 19.161], [7.738, 2.417, 15.3], [4.714, 0.11, 19.234], [1.821, 0.358, 18.384], [8.643, 1.856, 21.023], [1.923, 8.853, 22.412], [4.509, 0.104, 21.312], [1.736, 3.248, 17.993], [9.756, 3.606, 21.312], [3.843, 7.054, 17.411], [5.921, 5.35, 20.829], [9.888, 5.414, 17.14], [7.361, 6.847, 18.844], [3.093, 7.074, 15.471], [8.322, 7.102, 22.838], [3.07, 0.103, 22.836], [3.394, 5.354, 21.024], [7.054, 0.288, 18.158], [0.629, 7.106, 22.784], [3.084, 10.042, 15.621], [5.88, 3.603, 22.787], [0.672, 8.852, 20.827], [3.071, 3.603, 22.84], [1.922, 5.353, 22.412], [8.322, 0.103, 22.836], [7.175, 8.852, 22.413], [1.906, 8.867, 13.599], [1.923, 1.851, 22.412], [3.41, 4.136, 15.391], [0.671, 5.354, 20.826], [4.43, 1.839, 17.263], [0.606, 9.034, 18.681], [2.358, 8.465, 17.7], [3.393, 1.855, 21.023], [8.645, 8.853, 21.023], [8.642, 5.354, 21.022], [6.281, 5.232, 18.776], [5.0, 8.824, 17.222], [7.925, 5.56, 15.517], [7.833, 8.492, 17.052], [8.321, 3.605, 22.839], [5.921, 1.845, 20.83], [3.525, 3.776, 17.331], [0.67, 1.845, 20.828], [9.038, 3.713, 15.982], [5.719, 7.598, 14.22], [7.173, 1.852, 22.414], [3.584, 10.436, 17.541], [1.618, 8.459, 15.585], [0.622, 5.236, 18.662], [0.386, 1.868, 18.639], [9.035, 7.115, 16.13], [4.508, 3.605, 21.316], [5.961, 1.881, 18.713], [3.071, 7.103, 22.837], [5.921, 8.851, 20.829], [9.88, 0.068, 19.176], [9.759, 0.104, 21.311], [7.174, 5.353, 22.414], [3.393, 8.854, 21.022], [0.63, 3.605, 22.782], [4.508, 7.105, 21.313], [5.881, 0.105, 22.785], [0.63, 0.104, 22.784], [9.785, 1.993, 17.001], [6.491, 8.675, 18.602], [7.136, 3.482, 18.251], [9.759, 7.104, 21.31], [1.748, 5.135, 14.058], [5.717, 5.428, 14.48], [5.111, 5.408, 17.062], [10.127, 8.504, 12.286], [10.462, 3.877, 14.721], [3.933, 5.637, 12.421], [10.461, 9.012, 16.726], [4.47, 9.356, 13.711], [8.312, 0.252, 16.11], [2.514, 5.621, 17.964]]}, "structure_after_r2SCAN": {"cell_angstrom": [10.5, 10.5, 28.0], "elements": "O O O O Si O O Si O O O Si O O Si O O Si O O O O O O O O O O Si O Si O Si O O Si O Si O O O O Si O Si O O Si O O Si Si Si O O Si O O O O O Si Si O Si Si O Si Si Si O O O O O O O O O O O Hf Hf O Hf Hf O O O O O O O O O O O O O Hf O Hf O Hf O O O Hf O O O O Hf O O O O O Hf O Hf O Hf Hf Hf Hf Hf Hf Hf Hf O O O Hf Hf O O Hf O O O Hf O Hf Ac Ac O O O O O Ac Ac O", "tags": "1011110101001111001100110100100110001000100101010101011100000001010010011121111122212121112221212222221212111222111122121121111121221222222211121111111111", "positions_angstrom": [[1.168, 1.851, 9.837], [8.316, 8.392, 5.339], [5.02, 3.604, 11.537], [1.137, 0.252, 11.866], [1.262, 1.806, 11.459], [8.28, 4.11, 11.827], [6.318, 6.711, 5.16], [4.243, 2.172, 11.551], [1.421, 1.264, 5.414], [6.292, 0.03, 10.307], [6.534, 1.057, 5.839], [5.37, 5.598, 5.852], [3.957, 9.557, 10.063], [4.262, 5.318, 9.635], [8.743, 8.324, 12.928], [10.47, 2.654, 11.935], [9.181, 1.003, 5.48], [1.27, 0.757, 8.711], [7.802, 9.56, 12.289], [8.439, 1.361, 10.949], [0.269, 9.429, 5.615], [5.67, 9.144, 5.647], [8.347, 6.772, 12.503], [3.086, 7.501, 8.754], [2.613, 5.385, 7.455], [6.424, 5.763, 11.087], [7.86, 4.992, 8.017], [8.038, 2.604, 7.197], [4.872, 5.184, 11.152], [3.978, 0.631, 5.615], [2.709, 4.539, 6.071], [8.984, 6.029, 10.083], [2.617, 8.71, 9.706], [3.137, 3.019, 6.368], [5.168, 0.045, 7.912], [8.206, 8.943, 8.239], [1.43, 9.707, 9.205], [0.126, 0.5, 5.998], [1.202, 4.577, 5.479], [2.591, 0.856, 7.784], [2.64, 2.514, 11.902], [9.595, 8.329, 7.661], [6.825, 8.054, 5.922], [2.04, 8.225, 11.14], [2.78, 1.459, 6.283], [4.293, 1.656, 9.968], [8.992, 4.563, 5.677], [8.016, 5.678, 11.357], [10.44, 6.802, 5.686], [4.812, 1.08, 12.531], [10.389, 5.257, 6.159], [1.166, 9.152, 12.171], [3.793, 6.082, 8.296], [8.975, 8.544, 14.483], [9.405, 3.51, 9.618], [7.783, 10.348, 10.85], [3.939, 5.173, 5.183], [8.042, 10.459, 7.674], [7.034, 8.044, 7.551], [0.086, 0.824, 7.61], [4.993, 6.322, 7.253], [9.786, 8.22, 6.045], [7.77, 4.099, 6.667], [8.39, 9.208, 9.824], [9.235, 4.966, 8.886], [4.917, 0.24, 9.5], [6.305, 4.276, 6.008], [5.329, 0.082, 6.29], [9.095, 2.877, 11.088], [7.97, 1.132, 6.562], [10.423, 5.112, 7.794], [0.77, 7.211, 15.238], [5.403, 7.436, 19.004], [10.579, 3.945, 19.127], [6.493, 7.452, 22.618], [10.973, 7.502, 18.926], [5.249, 4.011, 19.009], [8.064, 2.739, 15.28], [5.273, 0.424, 19.047], [2.381, 0.711, 18.201], [9.256, 2.201, 20.855], [2.536, 9.198, 22.244], [5.122, 0.449, 21.144], [2.257, 3.608, 17.823], [10.37, 3.951, 21.144], [4.373, 7.401, 17.217], [6.534, 5.696, 20.662], [10.32, 5.641, 17.107], [7.937, 7.168, 18.536], [3.579, 7.436, 15.308], [8.935, 7.447, 22.67], [3.683, 0.449, 22.668], [4.007, 5.699, 20.856], [7.602, 0.648, 18.005], [1.242, 7.451, 22.616], [3.491, 10.314, 15.442], [6.493, 3.948, 22.619], [1.286, 9.197, 20.659], [3.684, 3.948, 22.672], [2.535, 5.698, 22.244], [8.935, 0.448, 22.668], [7.788, 9.198, 22.245], [2.006, 9.042, 13.527], [2.536, 2.197, 22.244], [3.9, 4.409, 15.275], [1.284, 5.699, 20.658], [4.962, 2.177, 17.1], [1.162, 9.4, 18.54], [2.882, 8.778, 17.59], [4.006, 2.2, 20.855], [9.258, 9.198, 20.855], [9.255, 5.7, 20.854], [6.831, 5.587, 18.58], [5.507, 9.177, 17.024], [8.272, 5.843, 15.591], [8.335, 8.924, 16.958], [8.934, 3.95, 22.671], [6.534, 2.191, 20.662], [4.059, 4.116, 17.206], [1.283, 2.19, 20.66], [9.381, 4.005, 15.966], [6.188, 7.749, 13.993], [7.786, 2.197, 22.246], [4.117, 10.785, 17.308], [2.026, 8.765, 15.533], [1.17, 5.56, 18.509], [0.931, 2.205, 18.462], [9.417, 7.344, 16.212], [5.121, 3.95, 21.148], [6.513, 2.218, 18.526], [3.684, 7.448, 22.669], [6.534, 9.197, 20.661], [10.451, 0.431, 19.047], [10.372, 0.45, 21.143], [7.787, 5.699, 22.246], [4.006, 9.199, 20.854], [1.243, 3.951, 22.614], [5.122, 7.451, 21.145], [6.494, 0.45, 22.617], [1.243, 0.449, 22.616], [10.299, 2.317, 16.856], [6.981, 9.074, 18.423], [7.7, 3.833, 18.075], [10.372, 7.45, 21.142], [2.087, 5.43, 14.083], [6.142, 5.549, 14.37], [5.6, 5.721, 16.907], [10.185, 8.559, 12.175], [10.726, 4.184, 14.608], [4.096, 5.904, 12.346], [10.96, 9.474, 16.629], [4.686, 9.312, 13.419], [8.901, 0.536, 15.919], [3.051, 5.971, 17.805]]}, "run_times": ["melt and quench of 2 cells with the learned potential PET-MAD, 64 runs (154 atoms): 1,925 to 4,629 s each on 4 vCPUs (AMD EPYC, Intel Xeon).", "r²SCAN relaxation, 128 runs (154 atoms): 229 to 1,231 s each on 16 vCPUs (AMD EPYC, Intel Xeon).", "HSE06 single point, 4 runs (154 atoms): 626 to 1,275 s each on 16 vCPUs (AMD EPYC)."]}